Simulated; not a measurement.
{"property": "adsorption energy", "adsorbate": "AlHMe2", "adsorbate_name": "hydridodimethylaluminium", "adsorbate_formula": "C2H7Al", "surface": "bare monoclinic HfO₂(-111)", "series": ["Adsorption of compounds of Al on bare monoclinic HfO₂(-111), changing the ligands", "Adsorption of AlHMe2 on bare oxides, changing the oxide", "Adsorption of AlHMe2 on monoclinic HfO₂(-111), changing how the surface is ended"], "definition": "The energy of the slab with one adsorbate, less those of the relaxed clean slab and the free adsorbate, so that a negative one means binding. It has no zero-point, thermal or spin–orbit term.", "method": "Plane-wave PAW DFT, with a dipole correction and Gaussian smearing of 0.01 eV, extrapolated to none. r²SCAN+rVV10 relaxed the slabs at a cutoff of 570 eV with the Γ point. rev-vdW-DF2, RPBE-D3, HSE06-D3 and ωB97M-V are self-consistent single points on those structures, at 510 eV (570 for ωB97M-V). D3 is the dftd3 library's, with zero damping for RPBE and Becke–Johnson damping for HSE06. The free adsorbate is in a box, at Γ, relaxed from a conformer that the learned potential OrbMol chose. The DFT code's cutoffs are the middle of a smooth edge, and its single points have its search for lower electronic states. The slab's runs have no spin, and that with the adsorbate was tested for a magnetic state.", "slab": "The slab was cut from the bulk crystal, with 3 trilayers, of which the lowest is held. Its back is bare and relaxed. Its cell has 72 O and 36 Hf, and one adsorbate on one side, which is 0.76 per nm².", "search": "The learned potential PET-MAD with D3 proposed poses from 80 starts and 48 further moves. DFT took a few steps in 10 trials, and went on to relax 4. The search was for the whole molecule, and didn't look for its reactions, whose products may lie much lower. Starts were put in contact, so a barrier may lie between the gas and a structure here.", "known_errors": "Against 25 measured energies of small molecules on bare MgO, TiO₂ and ZnO, r²SCAN+rVV10 passed our check. It missed them by 0.12 eV on average (20% of their mean), always binding too strongly, and changes between like cases by 0.08 eV (23%). The other methods' errors in the energies were 9% in rev-vdW-DF2, 17% in RPBE-D3, 24% in HSE06-D3 and 19% in ωB97M-V. None of those adsorbates had Al, so this case counts as unchecked. In 76 adsorptions of molecules on silicon and, less often, its oxide and nitride, mostly weak ones, the mean differences from our values corrected to CCSD(T) were 8% (0.05 eV) for r²SCAN+rVV10, 10% for rev-vdW-DF2, 12% for ωB97M-V, 15% for RPBE-D3 and 17% for HSE06-D3. In 70 random cases, two searches that were at least as thorough as this one differed by over 0.05 eV in five (by up to 1.2 eV, or about 50%), and in a sixth only one of them found a minimum with the molecule whole. So a lower structure is missed in a few per cent or more. In 25 cases, 1.3 to 2 times the area moved the energy by 0.02 eV on average (1%), and 0.19 at most. In 27 cases on nine crystalline faces, a slab half as thick again moved it by 0.01 eV on average (1%) and 0.08 at most, but on rutile TiO₂(110) the thickness moved it by up to 0.3 eV (12%).", "notes": ["The energies count from a single molecule, but its vapour can be largely dimers or larger clusters, from which it would bind less strongly."], "adsorption_energy_eV": {"r²SCAN+rVV10": -2.8, "rev-vdW-DF2": -2.41, "RPBE-D3": -2.27, "HSE06-D3": -2.91, "ωB97M-V": -2.82}, "agreement": "The 5 functionals agree on the sign. They span 0.64 eV, or 23% of r²SCAN+rVV10's value.", "log10_of_the_desorption_rate_per_s": {"about": "Only an estimate, which takes the binding energy for the barrier. Its prefactor of 1e16 per second is assumed, and could be off by two or three powers of ten. Each 0.1 eV of error in the energy is about another, and r²SCAN+rVV10 mostly binds too strongly, so the true rate is probably higher, and may lie outside the range. A reaction may come first.", "150 °C": {"r²SCAN+rVV10": -17, "range_over_the_functionals": [-19, -11]}, "300 °C": {"r²SCAN+rVV10": -9, "range_over_the_functionals": [-10, -4]}}, "in_r²SCAN+rVV10": {"geometry": {"about": "A bond here is a distance within 0.4 Å of the sum of two covalent radii, or 0.3 Å with H.", "binding": "Its Al is bonded to 1 O of the surface; 1 of its H is bonded to 1 Hf of the surface.", "bonds_to_the_surface": {"adsorbate Al (which had bonds to 2 C and 1 H) to surface O (which had bonds to 2 Hf)": {"ang": [1.79], "bond_index_ICOBI": [0.57]}, "adsorbate H (which had bonds to 1 Al) to surface Hf (which had bonds to 6 O)": {"ang": [2.03], "bond_index_ICOBI": [0.33]}}, "height_of_its_lowest_Al_over_the_outermost_O_ang": 1.35, "its_most_changed_bonds_free_and_adsorbed_ang": {"Al–H": [[1.591, 1.721]], "Al–C": [[1.948, 1.995], [1.948, 1.952]], "C–H": [[1.092, 1.103], [1.094, 1.098], [1.096, 1.093], [1.092, 1.095]]}, "angles_free_and_adsorbed_deg": {"at its bonded Al": [[118.6, 119.0, 122.4], [105.2, 109.1, 119.1]]}, "largest_move_in_the_slab_but_for_H_ang": {"O": 0.31}, "shortest_distance_to_its_periodic_images_ang": 7.03}, "parts_of_the_energy_eV": {"straining_the_slab": 0.74, "straining_the_adsorbate": 0.79, "joining_the_two_in_those_shapes": -4.33}, "rVV10's_term_within_the_whole_eV": -0.34, "bader_charges_e": {"net_on_the_adsorbate's_atoms": 0.14, "at_its_closest_bonds_before_and_after": {"adsorbate Al (which had bonds to 2 C and 1 H)": [2.32, 2.42], "surface O (which had bonds to 2 Hf)": [-1.25, -1.49], "adsorbate H (which had bonds to 1 Al)": [-0.77, -0.73], "surface Hf (which had bonds to 6 O)": [2.69, 2.67]}}, "dipole_of_the_free_adsorbate_debye": 0.69, "shift_of_the_vacuum_level_on_adsorption_eV": 0.14, "other_relaxed_structures": [{"binding": "1 of its H is bonded to 1 Hf of the surface; its Al is bonded to 1 Hf and 1 O of the surface.", "closest_bonds": ["adsorbate H (which had bonds to 1 Al) to surface Hf (which had bonds to 6 O), 2.01 Å", "adsorbate Al (which had bonds to 2 C and 1 H) to surface O (which had bonds to 2 Hf), 1.82 Å"], "energy_from_the_same_zero_eV": -2.76}, {"binding": "Its Al is bonded to 1 O of the surface; 2 of its H are each bonded to 1 Hf of the surface; 1 of its C is bonded to 1 Hf of the surface.", "closest_bonds": ["adsorbate Al (which had bonds to 2 C and 1 H) to surface O (which had bonds to 2 Hf), 1.81 Å", "adsorbate H (which had bonds to 1 Al) to surface Hf (which had bonds to 6 O), 2.18 Å"], "energy_from_the_same_zero_eV": -2.66}], "structure": {"about": "In Å, from the slab's nearest atom, with z along the outward normal.", "cell_ang": [[11.87, 0.0, 0.0], [-4.945, 11.033, 0.0], [0.0, 0.0, 30.0]], "adsorbate": ["Al 0.45 1.08 1.35", "H 1.26 2.41 0.60", "C -1.33 1.69 2.00", "H -1.34 1.36 3.05", "H -2.26 1.24 1.60", "H -1.52 2.76 2.01", "C 1.74 0.36 2.63", "H 1.37 -0.56 3.09", "H 2.70 0.12 2.16", "H 1.95 1.07 3.44"], "nearest_atoms_of_the_slab": ["O 0.00 0.00 0.00", "Hf 1.53 2.96 -1.33", "O -0.48 2.40 -1.24", "O 3.53 2.55 -0.64", "O -2.83 2.68 -0.49", "Hf -1.72 0.80 -0.93", "O 2.81 -1.02 -0.47", "O 0.40 4.74 -1.05", "O 1.95 0.98 -1.94", "O -2.86 -1.09 -0.52", "Hf -1.62 4.19 -1.20", "Hf 1.00 -0.96 -1.53", "Hf 4.02 0.53 -1.17", "O 2.71 4.53 -2.12"]}}, "orbital_levels_from_the_vacuum_eV": {"about": "A thin slab's edges differ from a thick crystal's, and may be those of either face. An empty level within 1.2 eV of the vacuum is left out.", "r²SCAN+rVV10": {"clean_slab_over_the_whole_zone": {"highest_filled": -6.84, "lowest_empty": -2.36}, "free_adsorbate": {"highest_filled": -6.74, "lowest_empty": -1.21}, "clean_slab_on_the_mesh": {"highest_filled": -6.86, "lowest_empty": -2.3}, "with_the_adsorbate_on_the_mesh": {"highest_filled": -6.58, "lowest_empty": -2.45, "shares_of_those_on_the_adsorbate": [0.9, 0.0]}}, "HSE06": {"clean_slab_over_the_whole_zone": {"highest_filled": -7.52, "lowest_empty": -1.91}, "free_adsorbate": {"highest_filled": -7.38, "lowest_empty": -1.21}, "with_the_adsorbate_on_the_mesh": {"highest_filled": -7.18, "lowest_empty": -2.02, "shares_of_those_on_the_adsorbate": [0.9, 0.01]}}}, "runs_below": "They are those on the slab with its adsorbate, and any that ran out of memory. The references' had like inputs, and are left out with their warnings. The first steps were stopped after six on purpose, which the DFT code can call a failure.", "run_times": ["search for poses with the learned potential PET-MAD-S 1.6.0 and D3 (118 atoms): 1,329 s on 16 vCPUs (AMD EPYC).", "r²SCAN+rVV10 first steps from several poses in the DFT code, 3 runs (118 atoms): 860 to 1,034 s each on 8 vCPUs (Intel Xeon).", "r²SCAN+rVV10 relaxation, 4 runs (118 atoms): 43 to 631 s each on 8 vCPUs (AMD EPYC, Intel Xeon).", "run in the DFT code that needed more memory, 3 runs: 230 to 1,449 s each on 8 vCPUs (AMD EPYC, Intel Xeon).", "r²SCAN+rVV10 single point, 2 runs (118 atoms): 135 to 197 s each on 16 vCPUs (AMD EPYC).", "r²SCAN+rVV10 single point (118 atoms): 250 s on 8 vCPUs (AMD EPYC).", "rev-vdW-DF2 and RPBE single points (118 atoms): 165 s on 8 vCPUs (Intel Xeon).", "HSE06 single point (118 atoms): 1,396 s on 8 vCPUs (Intel Xeon).", "ωB97M-V single point (118 atoms): 3,593 s on 16 vCPUs (Intel Xeon)."]}